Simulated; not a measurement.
{"material": "amorphous B₃₉Si₃₆P₂₅ oxide", "family": "silicate glasses and oxynitrides", "design": {"base": "Si", "second": "P", "second_percent": 25, "third": "B", "third_percent": 39, "fourth": null, "fourth_percent": 0, "nitrogen": 0}, "nominal_atomic_percent": {"B": 13.31, "O": 65.87, "P": 8.53, "Si": 12.29}, "method": "One cell of this glass, which learned potentials quenched from the melt and DFT then relaxed. One cell's values scatter about the glass's. Springs kept the hot anions from pairing. So fast a quench leaves more disorder than a real glass has, and the composition may really crystallise or unmix. VASP then calculated the cells in r²SCAN+rVV10 at one k-point, without spin. A cell counts as relaxed if no force is over 0.15 eV/Å. A learned potential proposes how the ions follow a strain or a field, and directions in which it slides are pinned. That can leave one cell's modulus a fifth too high. The moduli are Voigt's averages, an upper bound. Neighbours are counted within 1.32 times the cation's usual distance to its three nearest anions, and their means are over the cations. The mean bond length averages each kind of bond's median. The formation energy is from the elements' crystals and molecules, whose runs had their own cutoff and k-meshes, with no correction. The electrons' responses are plain r²SCAN's. The spectrum is of independent electrons on a finer mesh, with the empty bands raised by HSE06's shift. Tauc's line is fitted where α is 30,000 to 200,000 per cm, and no gap is given where it ends well below the cells' lowest transitions. The index is at 633 nm, from ε∞ in a finite field, with that spectrum's dispersion.", "check_against_measurements": {"summary": "Against measurements on dense films and bulk glasses of oxides and oxynitrides, this method's mean error, and its root-mean-square error in a change, were: density 1% low and 5% (45 cases); Young's modulus 18% low and 21% (29 cases); index 1% high and 3% (34 cases); dielectric constant κ 3% low and 37% (76 cases); Tauc gap 13% low and 23% (31 cases, and 1 with no value). Over amorphous materials of all sorts, they were 1% high and 2% for 50 bond lengths, and 1% high and 13% for 53 coordination numbers. No formation energy or thermal conductivity was compared.", "properties": {"density": {"bar": "met", "least_change_taken_as_resolved": "12%"}, "Young's modulus": {"bar": "missed, with an error in a change of 21% (23% among films), against a bar of 11% and 64% for predicting no change", "least_change_taken_as_resolved": "26%"}, "refractive index": {"bar": "missed, with an error in a change of 4.1% among films, against a bar of 3.5% and 19% for predicting no change", "least_change_taken_as_resolved": "7%"}, "dielectric constant κ": {"bar": "missed, with an error in a change of 37% (45% among films), against a bar of 15% and 90% for predicting no change", "least_change_taken_as_resolved": "57%"}, "Tauc gap": {"bar": "missed, with an error in a change of 23%, against a bar of 9% and 39% for predicting no change", "least_change_taken_as_resolved": "26%"}, "mean bond length": {"bar": "missed, with an error in a change of 2.7% among films, against a bar of 2% and 22% for predicting no change", "least_change_taken_as_resolved": "4%"}, "mean coordination number": {"bar": "missed, with an error in a change of 13% (15% among films), against a bar of 10% and 69% for predicting no change", "least_change_taken_as_resolved": "17%"}}}, "atoms_in_the_cell": {"B": 14, "O": 67, "P": 8, "Si": 13}, "density_g_per_cm3": 2.295, "youngs_modulus_gpa": 50.253, "mean_coordination": 3.714, "mean_bond_length_angstrom": 1.52, "formation_energy_ev_per_atom": -2.616, "static_dielectric_constant": 4.094, "refractive_index": 1.502, "tauc_gap_ev": 7.826, "bulk_modulus_gpa": 24.003, "shear_modulus_gpa": 21.829, "electronic_dielectric_constant": 2.232, "hse06_gap_between_levels_at_gamma_ev": 6.737, "failures": [], "structure_from_the_learned_potential": {"cubic_cell_side_angstrom": 11.002, "positions_angstrom": {"B": [[7.148, 10.719, 6.274], [10.116, 1.367, 2.473], [7.658, 7.724, 1.01], [1.617, 3.661, 0.073], [6.269, 5.947, 10.603], [0.154, 9.318, 8.739], [9.152, 10.576, 7.943], [3.546, 1.082, 3.494], [3.89, 10.287, 9.617], [2.632, 6.647, 4.922], [1.481, 10.151, 10.597], [4.973, 6.816, 5.432], [9.263, 3.858, 2.395], [6.517, 2.2, 8.074]], "O": [[6.365, 2.181, 3.407], [8.134, 9.04, 0.981], [2.507, 0.716, 4.363], [8.863, 6.478, 5.866], [1.016, 3.021, 5.152], [5.191, 2.279, 7.791], [0.527, 1.404, 2.499], [3.92, 2.5, 3.734], [10.708, 6.636, 1.32], [5.174, 5.311, 0.424], [8.505, 4.094, 1.294], [10.011, 9.528, 8.035], [2.924, 4.19, 0.655], [7.444, 2.477, 7.139], [5.027, 3.072, 1.529], [9.246, 0.654, 8.77], [9.515, 2.553, 2.749], [0.594, 4.415, 0.765], [6.76, 7.204, 0.124], [9.662, 4.97, 3.131], [10.166, 7.687, 3.517], [9.803, 5.413, 10.372], [9.293, 4.419, 7.244], [2.717, 9.861, 10.11], [1.539, 2.188, 0.351], [4.659, 0.2, 3.575], [1.67, 7.366, 3.906], [4.656, 9.354, 8.898], [6.851, 1.752, 9.303], [2.256, 7.022, 6.281], [1.202, 8.667, 8.18], [0.745, 9.688, 3.8], [6.523, 8.046, 7.875], [2.744, 1.992, 8.443], [6.019, 10.307, 7.034], [4.568, 3.19, 10.117], [7.638, 4.272, 5.261], [1.457, 3.82, 9.682], [2.047, 4.269, 7.191], [0.037, 5.341, 5.744], [9.537, 0.153, 2.264], [8.164, 6.904, 2.014], [6.939, 0.162, 5.022], [9.007, 2.91, 10.053], [6.958, 10.783, 2.439], [0.341, 2.348, 7.599], [1.137, 6.525, 10.295], [7.135, 9.971, 9.337], [10.432, 6.603, 7.894], [3.005, 1.079, 2.062], [0.319, 9.866, 9.984], [8.181, 0.644, 0.226], [8.377, 10.603, 6.797], [0.314, 0.48, 5.685], [4.375, 0.544, 9.773], [5.416, 4.563, 3.582], [2.218, 9.666, 6.005], [6.305, 6.738, 5.05], [9.525, 2.333, 5.638], [0.097, 8.268, 5.696], [1.313, 10.769, 0.826], [5.415, 6.288, 9.299], [4.718, 6.678, 6.859], [6.893, 5.663, 7.346], [3.98, 7.057, 4.612], [7.23, 4.974, 10.205], [2.458, 5.245, 4.718]], "P": [[5.839, 6.63, 7.913], [1.633, 1.142, 1.452], [0.445, 8.206, 4.187], [5.174, 3.194, 3.171], [4.406, 4.0, 0.427], [0.17, 5.782, 0.078], [9.977, 5.785, 6.791], [6.132, 9.512, 8.389]], "Si": [[8.35, 1.438, 9.852], [1.606, 3.139, 8.262], [8.615, 4.342, 10.703], [1.485, 8.35, 6.652], [1.466, 4.486, 5.691], [6.208, 0.545, 3.628], [8.477, 3.336, 6.296], [8.206, 10.598, 1.445], [0.072, 2.034, 6.022], [4.215, 1.984, 9.055], [7.393, 5.789, 5.744], [1.512, 10.673, 4.955], [9.629, 6.485, 2.505]]}}, "structure_relaxed_by_dft": {"cubic_cell_side_angstrom": 10.993, "positions_angstrom": {"B": [[7.148, 10.698, 6.255], [10.096, 1.36, 2.483], [7.642, 7.72, 0.999], [1.609, 3.655, 0.071], [6.258, 5.933, 10.592], [0.141, 9.285, 8.753], [9.149, 10.567, 7.931], [3.536, 1.098, 3.505], [3.898, 10.274, 9.616], [2.63, 6.637, 4.908], [1.485, 10.129, 10.601], [4.973, 6.838, 5.419], [9.246, 3.851, 2.405], [6.516, 2.211, 8.069]], "O": [[6.352, 2.197, 3.412], [8.113, 9.037, 0.979], [2.503, 0.719, 4.377], [8.864, 6.471, 5.849], [1.004, 3.011, 5.135], [5.187, 2.277, 7.787], [0.52, 1.403, 2.498], [3.915, 2.52, 3.747], [10.714, 6.628, 1.33], [5.165, 5.293, 0.415], [8.501, 4.084, 1.293], [9.992, 9.506, 8.047], [2.917, 4.179, 0.659], [7.436, 2.482, 7.125], [5.012, 3.075, 1.54], [9.252, 0.669, 8.742], [9.498, 2.548, 2.76], [0.583, 4.41, 0.759], [6.747, 7.192, 0.112], [9.646, 4.972, 3.136], [10.157, 7.691, 3.513], [9.791, 5.431, 10.382], [9.288, 4.414, 7.218], [2.716, 9.859, 10.092], [1.528, 2.179, 0.348], [4.649, 0.214, 3.571], [1.649, 7.348, 3.904], [4.681, 9.34, 8.908], [6.863, 1.77, 9.3], [2.255, 7.006, 6.274], [1.189, 8.636, 8.188], [0.749, 9.677, 3.804], [6.541, 8.026, 7.909], [2.736, 1.982, 8.438], [6.025, 10.264, 7.021], [4.562, 3.176, 10.12], [7.63, 4.27, 5.238], [1.457, 3.816, 9.672], [2.047, 4.255, 7.174], [0.044, 5.341, 5.733], [9.521, 0.143, 2.281], [8.162, 6.896, 1.996], [6.933, 0.168, 5.011], [9.026, 2.92, 10.034], [6.937, 10.802, 2.412], [0.332, 2.347, 7.59], [1.141, 6.518, 10.293], [7.151, 9.989, 9.316], [10.414, 6.587, 7.885], [2.988, 1.106, 2.077], [0.313, 9.823, 10.007], [8.212, 0.649, 0.218], [8.375, 10.6, 6.786], [0.305, 0.471, 5.684], [4.383, 0.541, 9.762], [5.414, 4.577, 3.574], [2.211, 9.652, 6.018], [6.308, 6.751, 5.041], [9.509, 2.32, 5.623], [0.095, 8.254, 5.698], [1.33, 10.765, 0.834], [5.398, 6.254, 9.274], [4.722, 6.711, 6.85], [6.882, 5.658, 7.325], [3.974, 7.065, 4.6], [7.222, 4.96, 10.193], [2.46, 5.233, 4.698]], "P": [[5.836, 6.624, 7.905], [1.625, 1.147, 1.457], [0.44, 8.201, 4.191], [5.166, 3.206, 3.175], [4.395, 3.989, 0.432], [0.172, 5.782, 0.083], [9.974, 5.777, 6.773], [6.147, 9.498, 8.388]], "Si": [[8.367, 1.446, 9.835], [1.602, 3.132, 8.253], [8.612, 4.341, 10.695], [1.482, 8.33, 6.66], [1.469, 4.474, 5.673], [6.201, 0.555, 3.62], [8.466, 3.33, 6.275], [8.198, 10.593, 1.439], [0.064, 2.026, 6.013], [4.209, 1.979, 9.049], [7.39, 5.789, 5.724], [1.512, 10.662, 4.963], [9.623, 6.485, 2.505]]}}, "run_times": ["melt and quench on the learned potential PET-MAD-S 1.6 (with VASP's single points, to correct its pressure), 6 runs (99 to 103 atoms): 5,975 to 11,218 s each on 4 vCPUs (AMD EPYC, Intel Xeon).", "r²SCAN+rVV10 relaxation in VASP, 6 runs (99 to 103 atoms): 258 to 1,530 s each on 16 vCPUs (AMD EPYC, Intel Xeon).", "r²SCAN response to a field in VASP, 4 runs (99 to 102 atoms): 1,150 to 2,744 s each on 16 vCPUs (AMD EPYC).", "r²SCAN response to a field in VASP (again, by damped steps, as the Born charges had missed their sum rule), 4 runs (99 to 102 atoms): 1,808 to 2,232 s each on 16 vCPUs (AMD EPYC).", "r²SCAN+rVV10 force constants in VASP, 4 runs (99 to 102 atoms): 539 to 1,507 s each on 16 vCPUs (AMD EPYC).", "r²SCAN+rVV10 elastic constants in VASP, 6 runs (99 to 103 atoms): 846 to 1,314 s each on 16 vCPUs (AMD EPYC, Intel Xeon).", "HSE06 levels in VASP, 4 runs (99 to 102 atoms): 76 to 169 s each on 16 vCPUs (AMD EPYC, Intel Xeon).", "r²SCAN optical spectrum in VASP, 4 runs (99 to 102 atoms): 555 to 1,078 s each on 16 vCPUs (AMD EPYC)."]}